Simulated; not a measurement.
{"formula": "Cr5Al", "space_group": "Cmmm", "property": "orbital make-up of the electronic states", "method": {"name": "r²SCAN, with Löwdin's projections of the states", "program": "our DFT code", "known_error": "In our tests on 61 crystals, our DFT code and VASP agreed within 0.05 eV on a centre and 1 point on a share nine times in ten, but another choice of orbitals often changes a share by 10 to 60% of itself, and typically moves a centre by 0.1 eV, or by 0.3 for an early metal's d and 0.7 for a metal's p."}, "notes": ["Our DFT code projects the states on free atoms' orbitals, made orthogonal by Löwdin's method, and our own script averages over energy, so counts and shares are approximate.", "A shell's centre is the mean energy of the middle 80% of its filled states, over all its element's atoms, and its marks are the means around their 10% and 90% points. Its count includes its share of the bonds, so a formally empty shell has one too.", "Energies are from the valence-band top, and states are counted down to −17 eV. A shell may have gaps between its marks, so its centre is a mean and needn't be a level. Weight in a distant band can pull a mark far out, and the centre too.", "The shares of the highest filled and the lowest empty state are means over any states that are degenerate with them. Those within 0.3 eV can differ, since a flatter band nearby can outweigh that state.", "The remaining notes are on the crystal's structure and ground state.", "r²SCAN puts the magnetic metals Cr, Fe and Co too low in energy beside many of their compounds, so one that has been made can seem unstable, most of all where that element is among its competing phases.", "r²SCAN can choose the wrong magnetic order, or give one to a crystal that really has none."], "caution": "Some of these results are doubtful; see the notes after them.", "structure": {"cell": {"a": 2.994, "b": 12.637, "c": 4.218}, "sites": [["Cr", "2a", 0, 0, 0], ["Cr", "4i", 0, 0.3359, 0], ["Cr", "4j", 0, 0.1707, 0.5], ["Al", "2c", 0.5, 0, 0.5]], "relaxed_in": "r²SCAN", "starting_structure": "a calculated one from the Alexandria database"}, "values": {"filled_shells": {"Cr 3d": {"electrons_per_atom": 5.1, "centre_eV": -2.45, "lower_mark_eV": -4.0, "upper_mark_eV": -1.3}, "Al 3p": {"electrons_per_atom": 2.5, "centre_eV": -3.42, "lower_mark_eV": -6.3, "upper_mark_eV": -1.1}}, "shares_within_0.3_eV_of_the_valence_band_top_percent": {"Cr 3d": 42, "Al 3p": 7, "the rest": 51}, "shares_within_0.3_eV_of_the_conduction_band_bottom_percent": {"Cr 3d": 94, "Al 3p": 2, "the rest": 4}, "shares_of_the_highest_filled_state_percent": {"Cr 3d": 49, "the rest": 51}, "shares_of_the_lowest_empty_state_percent": {"Cr 3d": 98, "the rest": 2}}, "ground_state": {"method": "r²SCAN", "program": "our DFT code", "energy_above_hull_meV_per_atom": 16, "magnetic_order": "antiferromagnetic"}, "notes_on_the_results": {"notes": ["The rest of the states lies in shells that aren't named, such as most elements' outer s, or in no orbital, as between the atoms. At the valence-band top it is so large that the named shells are a poor description. Most metals' empty p shells aren't projected on, so their neighbours' counts and shares take in part of that weight.", "The remaining notes are on the crystal's structure and ground state.", "Calculated moments can open a gap as narrow as this crystal's in one that is really a metal, as r²SCAN's do in TaSe₂, though a real gap may also be wider."]}, "run_times": {"this_property": ["Our DFT code, r²SCAN single point with density of states (12 atoms, 210 k-points, 1,235-point k-mesh for the density of states, spin-polarised): 51 s on 16 vCPUs (Intel Xeon)."]}}